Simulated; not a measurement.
{"series": "dissociative adsorption, as the face changes (reaction: SiH₃Cl(g) → SiH₃* + Cl*; crystal: Si; cover of the other sites: H)", "what_changes": "the face", "about": "These values are gathered from the members' own records, and the series may have further members that aren't given here. A pair of members is compared in the methods that have both. The methods disagree on it if two put it in opposite orders, each by more than any stated margin, and it's otherwise too close to tell if one is within that margin. Signs are counted likewise. A percentage is null where the mean size is within the margin. Agreement between methods doesn't show that they're right.", "quantities": [{"quantity": "the barrier from the lowest earlier minimum on the surface to the saddle, in eV", "methods_and_checks": [{"for": ["(001)-2×1 with rebonded SB steps, at two neighbouring rebonded atoms at a step's foot (bare Si and bare Si)", "(001)-2×1 with unrebonded SB steps, at two neighbouring atoms of a step's edge (bare Si and bare Si)", "(111), at two neighbouring top atoms (bare Si and bare Si)"], "about": "Plane-wave PAW DFT on slabs in the DFT code, with no zero-point terms. A learned potential proposed the structures, r²SCAN+rVV10 converged them, and any other method is a single point on those. This sort of step missed our check against measurements. Against 3 measured activation energies of hydrides' and HCl's sticking on Si(001) and Ge(001), with zero-point terms added and the lowest of our mechanisms for each, r²SCAN+rVV10 was off by 0.33 eV on average (98% of their mean size), and too low in each. On the same structures the error was 0.26 eV (77%) in HSE06-D3(BJ), 0.21 eV (62%) in rev-vdW-DF2, 0.19 eV (57%) in RPBE. An apparent activation energy of sticking is only a rough measure of the saddle's energy from the gas. RPBE has no dispersion term, so can put a state that dispersion binds, as it does a large adsorbed molecule, far too high. The methods' agreement is therefore also counted without it."}, {"for": ["(001)-2×1, at the two atoms of one dimer (bare Si and bare Si)", "(110), at two bonded surface atoms (bare Si and bare Si)"], "about": "Plane-wave PAW DFT on slabs in the DFT code, with no zero-point terms. A learned potential proposed the structures, r²SCAN+rVV10 converged them, and any other method is a single point on those. This sort of step missed our check against measurements. Against 3 measured activation energies of hydrides' and HCl's sticking on Si(001) and Ge(001), with zero-point terms added and the lowest of our mechanisms for each, r²SCAN+rVV10 was off by 0.33 eV on average (98% of their mean size), and too low in each. On the same structures the error was 0.26 eV (77%) in HSE06-D3(BJ), 0.21 eV (62%) in rev-vdW-DF2, 0.19 eV (57%) in RPBE. An apparent activation energy of sticking is only a rough measure of the saddle's energy from the gas. RPBE has no dispersion term, so can put a state that dispersion binds, as it does a large adsorbed molecule, far too high. The methods' agreement is therefore also counted without it. A value “on a cluster” is a hybrid's on the slab, corrected to the named method on a cluster that is cut from it, and so isn't independent of that hybrid's."}], "members": [{"member": "(001)-2×1 with rebonded SB steps, at two neighbouring rebonded atoms at a step's foot (bare Si and bare Si)", "r²SCAN+rVV10": 0.21, "HSE06-D3(BJ)": 0.1, "rev-vdW-DF2": -0.01, "RPBE": 0.18}, {"member": "(001)-2×1 with unrebonded SB steps, at two neighbouring atoms of a step's edge (bare Si and bare Si)", "note": "Its own record lists a doubt.", "r²SCAN+rVV10": 0.35, "HSE06-D3(BJ)": 0.25, "rev-vdW-DF2": 0.14, "RPBE": 0.42}, {"member": "(001)-2×1, at the two atoms of one dimer (bare Si and bare Si)", "r²SCAN+rVV10": 0.17, "CCSD(T) on a cluster": 0.32, "HSE06-D3(BJ)": 0.19, "rev-vdW-DF2": 0.21, "RPBE": 0.16, "ωB97M-V on a cluster": 0.31}, {"member": "(110), at two bonded surface atoms (bare Si and bare Si)", "r²SCAN+rVV10": 0.13, "CCSD(T) on a cluster": 0.21, "HSE06-D3(BJ)": 0.11, "rev-vdW-DF2": 0.16, "RPBE": 0.16, "ωB97M-V on a cluster": 0.2}, {"member": "(111), at two neighbouring top atoms (bare Si and bare Si)", "r²SCAN+rVV10": 0.18, "HSE06-D3(BJ)": 0.15, "rev-vdW-DF2": 0.14, "RPBE": 0.16}], "agreement": {"margin": 0.03, "all methods but RPBE and CCSD(T) on a cluster and ωB97M-V on a cluster": {"on_each_member's_sign": {"agree": 4, "disagree": 0, "too_close_to_tell": 1}, "on_each_pair's_order": {"agree": 2, "disagree": 3, "too_close_to_tell": 5}}, "all methods": {"on_each_member's_sign": {"agree": 4, "disagree": 0, "too_close_to_tell": 1}, "on_each_pair's_order": {"agree": 1, "disagree": 3, "too_close_to_tell": 6}}, "HSE06-D3(BJ) against r²SCAN+rVV10": {"on_each_member's_sign": {"agree": 5, "disagree": 0}, "on_each_pair's_order": {"agree": 6, "disagree": 1, "too_close_to_tell": 3}, "mean_difference": -0.048, "mean_absolute_difference_as_percent_of_the_mean_size": 26.9, "mean_absolute_difference_in_changes_between_members_as_percent_of_their_mean_size": 70.8}, "rev-vdW-DF2 against r²SCAN+rVV10": {"on_each_member's_sign": {"agree": 4, "disagree": 0, "too_close_to_tell": 1}, "on_each_pair's_order": {"agree": 2, "disagree": 3, "too_close_to_tell": 5}, "mean_difference": -0.08, "mean_absolute_difference_as_percent_of_the_mean_size": 51.9, "mean_absolute_difference_in_changes_between_members_as_percent_of_their_mean_size": 158.3}, "RPBE against r²SCAN+rVV10": {"on_each_member's_sign": {"agree": 5, "disagree": 0}, "on_each_pair's_order": {"agree": 4, "disagree": 0, "too_close_to_tell": 6}, "mean_difference": 0.008, "mean_absolute_difference_as_percent_of_the_mean_size": 15.4, "mean_absolute_difference_in_changes_between_members_as_percent_of_their_mean_size": 52.1}, "CCSD(T) on a cluster against r²SCAN+rVV10": {"on_each_member's_sign": {"agree": 2, "disagree": 0}, "on_each_pair's_order": {"agree": 1, "disagree": 0}, "mean_difference": 0.115, "mean_absolute_difference_as_percent_of_the_mean_size": 76.7, "mean_absolute_difference_in_changes_between_members_as_percent_of_their_mean_size": 175.0}, "ωB97M-V on a cluster against r²SCAN+rVV10": {"on_each_member's_sign": {"agree": 2, "disagree": 0}, "on_each_pair's_order": {"agree": 1, "disagree": 0}, "mean_difference": 0.105, "mean_absolute_difference_as_percent_of_the_mean_size": 70.0, "mean_absolute_difference_in_changes_between_members_as_percent_of_their_mean_size": 175.0}}}, {"quantity": "the largest rise on the whole way from the reactants to the products, any desorption included, in eV", "methods_and_checks": [{"for": ["(001)-2×1 with rebonded SB steps, at two neighbouring rebonded atoms at a step's foot (bare Si and bare Si)", "(001)-2×1 with unrebonded SB steps, at two neighbouring atoms of a step's edge (bare Si and bare Si)", "(111), at two neighbouring top atoms (bare Si and bare Si)"], "about": "Plane-wave PAW DFT on slabs in the DFT code, with no zero-point terms. A learned potential proposed the structures, r²SCAN+rVV10 converged them, and any other method is a single point on those. This sort of step missed our check against measurements. Against 3 measured activation energies of hydrides' and HCl's sticking on Si(001) and Ge(001), with zero-point terms added and the lowest of our mechanisms for each, r²SCAN+rVV10 was off by 0.33 eV on average (98% of their mean size), and too low in each. On the same structures the error was 0.26 eV (77%) in HSE06-D3(BJ), 0.21 eV (62%) in rev-vdW-DF2, 0.19 eV (57%) in RPBE. An apparent activation energy of sticking is only a rough measure of the saddle's energy from the gas. RPBE has no dispersion term, so can put a state that dispersion binds, as it does a large adsorbed molecule, far too high. The methods' agreement is therefore also counted without it."}, {"for": ["(001)-2×1, at the two atoms of one dimer (bare Si and bare Si)", "(110), at two bonded surface atoms (bare Si and bare Si)"], "about": "Plane-wave PAW DFT on slabs in the DFT code, with no zero-point terms. A learned potential proposed the structures, r²SCAN+rVV10 converged them, and any other method is a single point on those. This sort of step missed our check against measurements. Against 3 measured activation energies of hydrides' and HCl's sticking on Si(001) and Ge(001), with zero-point terms added and the lowest of our mechanisms for each, r²SCAN+rVV10 was off by 0.33 eV on average (98% of their mean size), and too low in each. On the same structures the error was 0.26 eV (77%) in HSE06-D3(BJ), 0.21 eV (62%) in rev-vdW-DF2, 0.19 eV (57%) in RPBE. An apparent activation energy of sticking is only a rough measure of the saddle's energy from the gas. RPBE has no dispersion term, so can put a state that dispersion binds, as it does a large adsorbed molecule, far too high. The methods' agreement is therefore also counted without it. A value “on a cluster” is a hybrid's on the slab, corrected to the named method on a cluster that is cut from it, and so isn't independent of that hybrid's."}], "members": [{"member": "(001)-2×1 with rebonded SB steps, at two neighbouring rebonded atoms at a step's foot (bare Si and bare Si)", "r²SCAN+rVV10": 0.21, "HSE06-D3(BJ)": 0.1, "rev-vdW-DF2": 0.0, "RPBE": 0.34}, {"member": "(001)-2×1 with unrebonded SB steps, at two neighbouring atoms of a step's edge (bare Si and bare Si)", "note": "Its own record lists a doubt.", "r²SCAN+rVV10": 0.35, "HSE06-D3(BJ)": 0.25, "rev-vdW-DF2": 0.14, "RPBE": 0.67}, {"member": "(001)-2×1, at the two atoms of one dimer (bare Si and bare Si)", "r²SCAN+rVV10": 0.17, "CCSD(T) on a cluster": 0.32, "HSE06-D3(BJ)": 0.19, "rev-vdW-DF2": 0.21, "RPBE": 0.33, "ωB97M-V on a cluster": 0.31}, {"member": "(110), at two bonded surface atoms (bare Si and bare Si)", "r²SCAN+rVV10": 0.13, "CCSD(T) on a cluster": 0.21, "HSE06-D3(BJ)": 0.11, "rev-vdW-DF2": 0.16, "RPBE": 0.37, "ωB97M-V on a cluster": 0.2}, {"member": "(111), at two neighbouring top atoms (bare Si and bare Si)", "r²SCAN+rVV10": 0.18, "HSE06-D3(BJ)": 0.15, "rev-vdW-DF2": 0.14, "RPBE": 0.32}], "agreement": {"margin": 0.03, "all methods but RPBE and CCSD(T) on a cluster and ωB97M-V on a cluster": {"on_each_member's_sign": {"agree": 4, "disagree": 0, "too_close_to_tell": 1}, "on_each_pair's_order": {"agree": 2, "disagree": 3, "too_close_to_tell": 5}}, "all methods": {"on_each_member's_sign": {"agree": 4, "disagree": 0, "too_close_to_tell": 1}, "on_each_pair's_order": {"agree": 1, "disagree": 5, "too_close_to_tell": 4}}, "HSE06-D3(BJ) against r²SCAN+rVV10": {"on_each_member's_sign": {"agree": 5, "disagree": 0}, "on_each_pair's_order": {"agree": 6, "disagree": 1, "too_close_to_tell": 3}, "mean_difference": -0.048, "mean_absolute_difference_as_percent_of_the_mean_size": 26.9, "mean_absolute_difference_in_changes_between_members_as_percent_of_their_mean_size": 70.8}, "rev-vdW-DF2 against r²SCAN+rVV10": {"on_each_member's_sign": {"agree": 4, "disagree": 0, "too_close_to_tell": 1}, "on_each_pair's_order": {"agree": 2, "disagree": 3, "too_close_to_tell": 5}, "mean_difference": -0.078, "mean_absolute_difference_as_percent_of_the_mean_size": 51.0, "mean_absolute_difference_in_changes_between_members_as_percent_of_their_mean_size": 154.2}, "RPBE against r²SCAN+rVV10": {"on_each_member's_sign": {"agree": 5, "disagree": 0}, "on_each_pair's_order": {"agree": 4, "disagree": 2, "too_close_to_tell": 4}, "mean_difference": 0.198, "mean_absolute_difference_as_percent_of_the_mean_size": 95.2, "mean_absolute_difference_in_changes_between_members_as_percent_of_their_mean_size": 100.0}, "CCSD(T) on a cluster against r²SCAN+rVV10": {"on_each_member's_sign": {"agree": 2, "disagree": 0}, "on_each_pair's_order": {"agree": 1, "disagree": 0}, "mean_difference": 0.115, "mean_absolute_difference_as_percent_of_the_mean_size": 76.7, "mean_absolute_difference_in_changes_between_members_as_percent_of_their_mean_size": 175.0}, "ωB97M-V on a cluster against r²SCAN+rVV10": {"on_each_member's_sign": {"agree": 2, "disagree": 0}, "on_each_pair's_order": {"agree": 1, "disagree": 0}, "mean_difference": 0.105, "mean_absolute_difference_as_percent_of_the_mean_size": 70.0, "mean_absolute_difference_in_changes_between_members_as_percent_of_their_mean_size": 175.0}}}, {"quantity": "the saddle's energy from the gas, in eV", "methods_and_checks": [{"for": ["(001)-2×1 with rebonded SB steps, at two neighbouring rebonded atoms at a step's foot (bare Si and bare Si)", "(001)-2×1 with unrebonded SB steps, at two neighbouring atoms of a step's edge (bare Si and bare Si)", "(111), at two neighbouring top atoms (bare Si and bare Si)"], "about": "Plane-wave PAW DFT on slabs in the DFT code, with no zero-point terms. A learned potential proposed the structures, r²SCAN+rVV10 converged them, and any other method is a single point on those. This sort of step missed our check against measurements. Against 3 measured activation energies of hydrides' and HCl's sticking on Si(001) and Ge(001), with zero-point terms added and the lowest of our mechanisms for each, r²SCAN+rVV10 was off by 0.33 eV on average (98% of their mean size), and too low in each. On the same structures the error was 0.26 eV (77%) in HSE06-D3(BJ), 0.21 eV (62%) in rev-vdW-DF2, 0.19 eV (57%) in RPBE. An apparent activation energy of sticking is only a rough measure of the saddle's energy from the gas. RPBE has no dispersion term, so can put a state that dispersion binds, as it does a large adsorbed molecule, far too high. The methods' agreement is therefore also counted without it."}, {"for": ["(001)-2×1, at the two atoms of one dimer (bare Si and bare Si)", "(110), at two bonded surface atoms (bare Si and bare Si)"], "about": "Plane-wave PAW DFT on slabs in the DFT code, with no zero-point terms. A learned potential proposed the structures, r²SCAN+rVV10 converged them, and any other method is a single point on those. This sort of step missed our check against measurements. Against 3 measured activation energies of hydrides' and HCl's sticking on Si(001) and Ge(001), with zero-point terms added and the lowest of our mechanisms for each, r²SCAN+rVV10 was off by 0.33 eV on average (98% of their mean size), and too low in each. On the same structures the error was 0.26 eV (77%) in HSE06-D3(BJ), 0.21 eV (62%) in rev-vdW-DF2, 0.19 eV (57%) in RPBE. An apparent activation energy of sticking is only a rough measure of the saddle's energy from the gas. RPBE has no dispersion term, so can put a state that dispersion binds, as it does a large adsorbed molecule, far too high. The methods' agreement is therefore also counted without it. A value “on a cluster” is a hybrid's on the slab, corrected to the named method on a cluster that is cut from it, and so isn't independent of that hybrid's."}], "members": [{"member": "(001)-2×1 with rebonded SB steps, at two neighbouring rebonded atoms at a step's foot (bare Si and bare Si)", "r²SCAN+rVV10": -0.1, "HSE06-D3(BJ)": -0.32, "rev-vdW-DF2": -0.32, "RPBE": 0.34}, {"member": "(001)-2×1 with unrebonded SB steps, at two neighbouring atoms of a step's edge (bare Si and bare Si)", "note": "Its own record lists a doubt.", "r²SCAN+rVV10": 0.05, "HSE06-D3(BJ)": -0.19, "rev-vdW-DF2": -0.16, "RPBE": 0.67}, {"member": "(001)-2×1, at the two atoms of one dimer (bare Si and bare Si)", "r²SCAN+rVV10": -0.26, "CCSD(T) on a cluster": -0.16, "HSE06-D3(BJ)": -0.42, "rev-vdW-DF2": -0.24, "RPBE": 0.25, "ωB97M-V on a cluster": -0.31}, {"member": "(110), at two bonded surface atoms (bare Si and bare Si)", "r²SCAN+rVV10": -0.27, "CCSD(T) on a cluster": -0.19, "HSE06-D3(BJ)": -0.4, "rev-vdW-DF2": -0.23, "RPBE": 0.37, "ωB97M-V on a cluster": -0.3}, {"member": "(111), at two neighbouring top atoms (bare Si and bare Si)", "r²SCAN+rVV10": -0.08, "HSE06-D3(BJ)": -0.26, "rev-vdW-DF2": -0.31, "RPBE": 0.32}], "agreement": {"margin": 0.03, "all methods but RPBE and CCSD(T) on a cluster and ωB97M-V on a cluster": {"on_each_member's_sign": {"agree": 4, "disagree": 1}, "on_each_pair's_order": {"agree": 4, "disagree": 4, "too_close_to_tell": 2}}, "all methods": {"on_each_member's_sign": {"agree": 0, "disagree": 5}, "on_each_pair's_order": {"agree": 4, "disagree": 4, "too_close_to_tell": 2}}, "HSE06-D3(BJ) against r²SCAN+rVV10": {"on_each_member's_sign": {"agree": 4, "disagree": 1}, "on_each_pair's_order": {"agree": 8, "disagree": 0, "too_close_to_tell": 2}, "mean_difference": -0.186, "mean_absolute_difference_as_percent_of_the_mean_size": 122.4, "mean_absolute_difference_in_changes_between_members_as_percent_of_their_mean_size": 34.1}, "rev-vdW-DF2 against r²SCAN+rVV10": {"on_each_member's_sign": {"agree": 4, "disagree": 1}, "on_each_pair's_order": {"agree": 4, "disagree": 4, "too_close_to_tell": 2}, "mean_difference": -0.12, "mean_absolute_difference_as_percent_of_the_mean_size": 94.7, "mean_absolute_difference_in_changes_between_members_as_percent_of_their_mean_size": 95.1}, "RPBE against r²SCAN+rVV10": {"on_each_member's_sign": {"agree": 1, "disagree": 4}, "on_each_pair's_order": {"agree": 6, "disagree": 1, "too_close_to_tell": 3}, "mean_difference": 0.522, "mean_absolute_difference_as_percent_of_the_mean_size": 343.4, "mean_absolute_difference_in_changes_between_members_as_percent_of_their_mean_size": 80.5}, "CCSD(T) on a cluster against r²SCAN+rVV10": {"on_each_member's_sign": {"agree": 2, "disagree": 0}, "on_each_pair's_order": {"agree": 0, "disagree": 0, "too_close_to_tell": 1}, "mean_difference": 0.09, "mean_absolute_difference_as_percent_of_the_mean_size": 34.0, "mean_absolute_difference_in_changes_between_members_as_percent_of_their_mean_size": null}, "ωB97M-V on a cluster against r²SCAN+rVV10": {"on_each_member's_sign": {"agree": 2, "disagree": 0}, "on_each_pair's_order": {"agree": 0, "disagree": 0, "too_close_to_tell": 1}, "mean_difference": -0.04, "mean_absolute_difference_as_percent_of_the_mean_size": 15.1, "mean_absolute_difference_in_changes_between_members_as_percent_of_their_mean_size": null}}}, {"quantity": "the adsorption energy, in eV", "methods_and_checks": [{"for": ["(001)-2×1 with rebonded SB steps, at two neighbouring rebonded atoms at a step's foot (bare Si and bare Si)", "(001)-2×1 with unrebonded SB steps, at two neighbouring atoms of a step's edge (bare Si and bare Si)", "(111), at two neighbouring top atoms (bare Si and bare Si)"], "about": "Plane-wave PAW DFT on slabs in the DFT code, with no zero-point terms. A learned potential proposed the structures, r²SCAN+rVV10 converged them, and any other method is a single point on those. This sort of step missed our check against measurements. Against 3 measured activation energies of hydrides' and HCl's sticking on Si(001) and Ge(001), with zero-point terms added and the lowest of our mechanisms for each, r²SCAN+rVV10 was off by 0.33 eV on average (98% of their mean size), and too low in each. On the same structures the error was 0.26 eV (77%) in HSE06-D3(BJ), 0.21 eV (62%) in rev-vdW-DF2, 0.19 eV (57%) in RPBE. An apparent activation energy of sticking is only a rough measure of the saddle's energy from the gas. RPBE has no dispersion term, so can put a state that dispersion binds, as it does a large adsorbed molecule, far too high. The methods' agreement is therefore also counted without it."}, {"for": ["(001)-2×1, at the two atoms of one dimer (bare Si and bare Si)", "(110), at two bonded surface atoms (bare Si and bare Si)"], "about": "Plane-wave PAW DFT on slabs in the DFT code, with no zero-point terms. A learned potential proposed the structures, r²SCAN+rVV10 converged them, and any other method is a single point on those. This sort of step missed our check against measurements. Against 3 measured activation energies of hydrides' and HCl's sticking on Si(001) and Ge(001), with zero-point terms added and the lowest of our mechanisms for each, r²SCAN+rVV10 was off by 0.33 eV on average (98% of their mean size), and too low in each. On the same structures the error was 0.26 eV (77%) in HSE06-D3(BJ), 0.21 eV (62%) in rev-vdW-DF2, 0.19 eV (57%) in RPBE. An apparent activation energy of sticking is only a rough measure of the saddle's energy from the gas. RPBE has no dispersion term, so can put a state that dispersion binds, as it does a large adsorbed molecule, far too high. The methods' agreement is therefore also counted without it. A value “on a cluster” is a hybrid's on the slab, corrected to the named method on a cluster that is cut from it, and so isn't independent of that hybrid's."}], "members": [{"member": "(001)-2×1 with rebonded SB steps, at two neighbouring rebonded atoms at a step's foot (bare Si and bare Si)", "r²SCAN+rVV10": -0.31, "HSE06-D3(BJ)": -0.42, "rev-vdW-DF2": -0.31, "RPBE": 0.15}, {"member": "(001)-2×1 with unrebonded SB steps, at two neighbouring atoms of a step's edge (bare Si and bare Si)", "note": "Its own record lists a doubt.", "r²SCAN+rVV10": -0.3, "HSE06-D3(BJ)": -0.45, "rev-vdW-DF2": -0.3, "RPBE": 0.24}, {"member": "(001)-2×1, at the two atoms of one dimer (bare Si and bare Si)", "r²SCAN+rVV10": -0.43, "CCSD(T) on a cluster": -0.48, "HSE06-D3(BJ)": -0.61, "rev-vdW-DF2": -0.44, "RPBE": 0.33, "ωB97M-V on a cluster": -0.62}, {"member": "(110), at two bonded surface atoms (bare Si and bare Si)", "r²SCAN+rVV10": -0.4, "CCSD(T) on a cluster": -0.39, "HSE06-D3(BJ)": -0.51, "rev-vdW-DF2": -0.39, "RPBE": 0.21, "ωB97M-V on a cluster": -0.5}, {"member": "(111), at two neighbouring top atoms (bare Si and bare Si)", "r²SCAN+rVV10": -0.26, "HSE06-D3(BJ)": -0.42, "rev-vdW-DF2": -0.3, "RPBE": 0.16}], "agreement": {"margin": 0.03, "all methods but RPBE and CCSD(T) on a cluster and ωB97M-V on a cluster": {"on_each_member's_sign": {"agree": 5, "disagree": 0}, "on_each_pair's_order": {"agree": 6, "disagree": 0, "too_close_to_tell": 4}}, "all methods": {"on_each_member's_sign": {"agree": 0, "disagree": 5}, "on_each_pair's_order": {"agree": 0, "disagree": 7, "too_close_to_tell": 3}}, "HSE06-D3(BJ) against r²SCAN+rVV10": {"on_each_member's_sign": {"agree": 5, "disagree": 0}, "on_each_pair's_order": {"agree": 6, "disagree": 0, "too_close_to_tell": 4}, "mean_difference": -0.142, "mean_absolute_difference_as_percent_of_the_mean_size": 41.8, "mean_absolute_difference_in_changes_between_members_as_percent_of_their_mean_size": 43.2}, "rev-vdW-DF2 against r²SCAN+rVV10": {"on_each_member's_sign": {"agree": 5, "disagree": 0}, "on_each_pair's_order": {"agree": 6, "disagree": 0, "too_close_to_tell": 4}, "mean_difference": -0.008, "mean_absolute_difference_as_percent_of_the_mean_size": 3.5, "mean_absolute_difference_in_changes_between_members_as_percent_of_their_mean_size": 25.0}, "RPBE against r²SCAN+rVV10": {"on_each_member's_sign": {"agree": 0, "disagree": 5}, "on_each_pair's_order": {"agree": 0, "disagree": 6, "too_close_to_tell": 4}, "mean_difference": 0.558, "mean_absolute_difference_as_percent_of_the_mean_size": 164.1, "mean_absolute_difference_in_changes_between_members_as_percent_of_their_mean_size": 188.6}, "CCSD(T) on a cluster against r²SCAN+rVV10": {"on_each_member's_sign": {"agree": 2, "disagree": 0}, "on_each_pair's_order": {"agree": 0, "disagree": 0, "too_close_to_tell": 1}, "mean_difference": -0.02, "mean_absolute_difference_as_percent_of_the_mean_size": 7.2, "mean_absolute_difference_in_changes_between_members_as_percent_of_their_mean_size": null}, "ωB97M-V on a cluster against r²SCAN+rVV10": {"on_each_member's_sign": {"agree": 2, "disagree": 0}, "on_each_pair's_order": {"agree": 0, "disagree": 0, "too_close_to_tell": 1}, "mean_difference": -0.145, "mean_absolute_difference_as_percent_of_the_mean_size": 34.9, "mean_absolute_difference_in_changes_between_members_as_percent_of_their_mean_size": null}}}, {"quantity": "the reaction energy, in eV", "methods_and_checks": [{"for": ["(001)-2×1 with rebonded SB steps, at two neighbouring rebonded atoms at a step's foot (bare Si and bare Si)", "(001)-2×1 with unrebonded SB steps, at two neighbouring atoms of a step's edge (bare Si and bare Si)", "(111), at two neighbouring top atoms (bare Si and bare Si)"], "about": "Plane-wave PAW DFT on slabs in the DFT code, with no zero-point terms. A learned potential proposed the structures, r²SCAN+rVV10 converged them, and any other method is a single point on those. This sort of step missed our check against measurements. Against 3 measured activation energies of hydrides' and HCl's sticking on Si(001) and Ge(001), with zero-point terms added and the lowest of our mechanisms for each, r²SCAN+rVV10 was off by 0.33 eV on average (98% of their mean size), and too low in each. On the same structures the error was 0.26 eV (77%) in HSE06-D3(BJ), 0.21 eV (62%) in rev-vdW-DF2, 0.19 eV (57%) in RPBE. An apparent activation energy of sticking is only a rough measure of the saddle's energy from the gas. RPBE has no dispersion term, so can put a state that dispersion binds, as it does a large adsorbed molecule, far too high. The methods' agreement is therefore also counted without it."}, {"for": ["(001)-2×1, at the two atoms of one dimer (bare Si and bare Si)", "(110), at two bonded surface atoms (bare Si and bare Si)"], "about": "Plane-wave PAW DFT on slabs in the DFT code, with no zero-point terms. A learned potential proposed the structures, r²SCAN+rVV10 converged them, and any other method is a single point on those. This sort of step missed our check against measurements. Against 3 measured activation energies of hydrides' and HCl's sticking on Si(001) and Ge(001), with zero-point terms added and the lowest of our mechanisms for each, r²SCAN+rVV10 was off by 0.33 eV on average (98% of their mean size), and too low in each. On the same structures the error was 0.26 eV (77%) in HSE06-D3(BJ), 0.21 eV (62%) in rev-vdW-DF2, 0.19 eV (57%) in RPBE. An apparent activation energy of sticking is only a rough measure of the saddle's energy from the gas. RPBE has no dispersion term, so can put a state that dispersion binds, as it does a large adsorbed molecule, far too high. The methods' agreement is therefore also counted without it. A value “on a cluster” is a hybrid's on the slab, corrected to the named method on a cluster that is cut from it, and so isn't independent of that hybrid's."}], "members": [{"member": "(001)-2×1 with rebonded SB steps, at two neighbouring rebonded atoms at a step's foot (bare Si and bare Si)", "r²SCAN+rVV10": -2.55, "HSE06-D3(BJ)": -2.72, "rev-vdW-DF2": -2.57, "RPBE": -2.06}, {"member": "(001)-2×1 with unrebonded SB steps, at two neighbouring atoms of a step's edge (bare Si and bare Si)", "note": "Its own record lists a doubt.", "r²SCAN+rVV10": -2.3, "HSE06-D3(BJ)": -2.53, "rev-vdW-DF2": -2.34, "RPBE": -1.51}, {"member": "(001)-2×1, at the two atoms of one dimer (bare Si and bare Si)", "r²SCAN+rVV10": -2.47, "CCSD(T) on a cluster": -2.46, "HSE06-D3(BJ)": -2.61, "rev-vdW-DF2": -2.3, "RPBE": -1.81, "ωB97M-V on a cluster": -2.53}, {"member": "(110), at two bonded surface atoms (bare Si and bare Si)", "r²SCAN+rVV10": -2.41, "CCSD(T) on a cluster": -2.43, "HSE06-D3(BJ)": -2.54, "rev-vdW-DF2": -2.21, "RPBE": -1.52, "ωB97M-V on a cluster": -2.44}, {"member": "(111), at two neighbouring top atoms (bare Si and bare Si)", "r²SCAN+rVV10": -2.6, "HSE06-D3(BJ)": -2.77, "rev-vdW-DF2": -2.65, "RPBE": -2.01}], "agreement": {"margin": 0.03, "all methods but RPBE and CCSD(T) on a cluster and ωB97M-V on a cluster": {"on_each_member's_sign": {"agree": 5, "disagree": 0}, "on_each_pair's_order": {"agree": 8, "disagree": 2}}, "all methods": {"on_each_member's_sign": {"agree": 5, "disagree": 0}, "on_each_pair's_order": {"agree": 6, "disagree": 3, "too_close_to_tell": 1}}, "HSE06-D3(BJ) against r²SCAN+rVV10": {"on_each_member's_sign": {"agree": 5, "disagree": 0}, "on_each_pair's_order": {"agree": 9, "disagree": 0, "too_close_to_tell": 1}, "mean_difference": -0.168, "mean_absolute_difference_as_percent_of_the_mean_size": 6.8, "mean_absolute_difference_in_changes_between_members_as_percent_of_their_mean_size": 31.1}, "rev-vdW-DF2 against r²SCAN+rVV10": {"on_each_member's_sign": {"agree": 5, "disagree": 0}, "on_each_pair's_order": {"agree": 8, "disagree": 2}, "mean_difference": 0.052, "mean_absolute_difference_as_percent_of_the_mean_size": 3.9, "mean_absolute_difference_in_changes_between_members_as_percent_of_their_mean_size": 95.9}, "RPBE against r²SCAN+rVV10": {"on_each_member's_sign": {"agree": 5, "disagree": 0}, "on_each_pair's_order": {"agree": 8, "disagree": 1, "too_close_to_tell": 1}, "mean_difference": 0.684, "mean_absolute_difference_as_percent_of_the_mean_size": 27.7, "mean_absolute_difference_in_changes_between_members_as_percent_of_their_mean_size": 135.1}, "CCSD(T) on a cluster against r²SCAN+rVV10": {"on_each_member's_sign": {"agree": 2, "disagree": 0}, "on_each_pair's_order": {"agree": 0, "disagree": 0, "too_close_to_tell": 1}, "mean_difference": -0.005, "mean_absolute_difference_as_percent_of_the_mean_size": 0.6, "mean_absolute_difference_in_changes_between_members_as_percent_of_their_mean_size": 50.0}, "ωB97M-V on a cluster against r²SCAN+rVV10": {"on_each_member's_sign": {"agree": 2, "disagree": 0}, "on_each_pair's_order": {"agree": 1, "disagree": 0}, "mean_difference": -0.045, "mean_absolute_difference_as_percent_of_the_mean_size": 1.8, "mean_absolute_difference_in_changes_between_members_as_percent_of_their_mean_size": 50.0}}}]}